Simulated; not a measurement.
{"molecule": "Fe(CO)3", "what": "The cross section and rate for the ionisation of tricarbonyliron by electrons, with its polarisability, in the gas", "formula": "C3FeO3", "ligands": {"CO": "carbonyl"}, "about": "Each species is calculated as one molecule in vacuum, in its lowest form found. Molecules are chosen to fill series, and some have never been made.", "series": ["The ions of M(CO)3, in the gas", "The ions of Fe(CO)2L (L neutral), in the gas", "The ions of FeHₙ(CO)3, in the gas", "The ions of FeFₙ(CO)3, in the gas", "The ions of FeClₙ(CO)3, in the gas", "The ions of FeBrₙ(CO)3, in the gas", "The ions of FeIₙ(CO)3, in the gas", "The ions of Fe(CO)ₙ, in the gas"], "method": {"structure": "The lowest form found of the neutral, a triplet, from starts that the learned potential OrbMol-v2 proposed. It was relaxed in ωB97X-D3(BJ), in PySCF.", "cross_section": "The binary-encounter-Bethe (BEB) model of Kim and Rudd (Phys. Rev. A 50, 3954), a formula with no fitted constant, on the binding and kinetic energies of Hartree–Fock orbitals from PySCF 2.15.1. Those are in def2-TZVP. The level with the largest share (98%) of the orbital that ωB97X-D3(BJ)'s ion lacks is moved to ωB97M-V's vertical ionisation energy, as is any that lies above that, and the others keep Hartree–Fock's energies, which are often too deep. The rates depend strongly on those levels, so they're rougher than the peak. It's the total over all the ions that a collision gives, but leaves out excitation followed by autoionisation. Orbitals of like energies are listed together. Atoms beyond Ne have that basis uncontracted, and SBKJC core potentials, after Huo and Kim (Chem. Phys. Lett. 319, 576). Ionisation from those cores is left out.", "on_G₀W₀'s_levels": "The same sum, on ωB97X-D3(BJ)'s orbitals in that basis, with their binding energies from PySCF's G₀W₀ (density-fitted, by analytic continuation), and with no level moved. Each estimates a band of the photoelectron spectrum, without spin–orbit coupling, though beyond about 20 eV a real band often breaks up into satellites. Levels that DFT puts deeper than 40 eV only keep DFT's energies, and are marked so. A level's make-up is Löwdin's, in the free atoms' orbitals. Each spin has levels of its own, which only roughly stand for the ion's multiplets.", "dipole_and_polarisability": "ωB97M-V without its VV10 term, in PySCF, with all electrons in x2c-TZVPPall and diffuse functions. The polarisability is the electronic part alone, from the dipole in small static fields."}, "checks_against_measurements": ["On 1 measured peak cross section of a transition metal's compound, BEB on Hartree–Fock's levels is off by 0.30 Å² (2.0%), but that is too few to judge. BEB on G₀W₀'s levels is off by 9.7%.", "The rates, and the cross sections away from the peak, aren't checked.", "On 23 measured first photoelectron bands of transition metals' compounds (mostly closed shells), G₀W₀ is off by a mean of 0.25 eV (2.6%) and at most 0.7 eV, which passes the limit of 5% that was set beforehand. Their deeper levels aren't checked.", "On 16 measured polarisabilities (of hydrides, halides, three metallocenes and OsO4), ωB97M-V is off by a mean of 0.31 Å³ (3.6%), which passes the limit of 6% that was set beforehand, as do its trends. It had no case like this one, so this counts as unchecked."], "doubts": ["Some of these results are doubtful; see the notes after them."], "vertical_ionisation_energy_eV": {"ωB97M-V": 7.28, "PBE0-D3(BJ)": 7.5, "r²SCAN-D4": 8.07, "B2GP-PLYP-D3(BJ)": 7.74, "CCSD(T)": 7.5}, "Hartree–Fock_orbitals_[binding_eV,kinetic_eV,electrons]": [[8.2, 91.3, 1], [9.3, 108.6, 1], [9.8, 135.3, 1], [9.9, 149.9, 1], [10.3, 162.1, 1, "moved to the ionisation energy"], [11.9, 168.1, 2], [12.4, 164.5, 1], [16.5, 53.5, 3], [16.9, 52.9, 4], [17.2, 74.8, 1], [17.4, 53.1, 6], [18.0, 54.1, 2], [18.3, 47.9, 1], [18.8, 58.0, 1], [21.6, 70.3, 3], [22.1, 67.6, 3], [41.0, 77.7, 6], [69.7, 103.1, 2], [70.5, 102.6, 1], [74.3, 103.7, 3], [110.6, 56.0, 1], [114.3, 56.2, 1], [309.4, 436.2, 6], [562.0, 794.4, 6]], "BEB_cross_section_Å²": {"8 eV": 0.0269, "10 eV": 0.226, "12 eV": 0.56, "15 eV": 1.12, "20 eV": 2.51, "30 eV": 5.84, "50 eV": 9.28, "70 eV": 10.6, "100 eV": 11.1, "200 eV": 10.0, "500 eV": 6.55, "1000 eV": 4.16}, "its_peak": {"eV": 104, "Å²": 11.1}, "BEB_rate_coefficient_for_Maxwellian_electrons_m³_per_s": {"kT = 2 eV": {"value": 3e-16, "with_the_methods'_highest_and_lowest_ionisation_energies": [2.6e-16, 3e-16]}, "kT = 3 eV": {"value": 1.8e-15, "with_the_methods'_highest_and_lowest_ionisation_energies": [1.7e-15, 1.8e-15]}, "kT = 5 eV": {"value": 1.1e-14, "with_the_methods'_highest_and_lowest_ionisation_energies": [1e-14, 1.1e-14]}, "kT = 10 eV": {"value": 5.9e-14, "with_the_methods'_highest_and_lowest_ionisation_energies": [5.8e-14, 5.9e-14]}}, "on_G₀W₀'s_levels": {"G₀W₀_levels_[binding_eV,kinetic_eV,electrons,make-up]": [[7.2, 150.7, 1, "84% Fe 3d"], [7.4, 142.5, 1, "80% Fe 3d"], [7.7, 117.5, 2, "56% Fe 3d"], [8.5, 164.9, 2, "90% Fe 3d"], [8.8, 139.9, 1, "72% Fe 3d"], [8.8, 169.3, 1, "88% Fe 3d"], [14.6, 56.9, 3, "37% C 2s, 28% C 2p"], [14.7, 74.7, 1, "26% C 2s, 25% Fe 3d"], [15.5, 54.0, 4, "65% O 2p, 30% C 2p"], [16.1, 54.1, 9, "63% O 2p, 29% C 2p"], [16.3, 60.5, 1, "38% O 2p, 22% C 2p"], [18.6, 70.6, 2, "53% O 2p, 20% C 2s"], [19.1, 71.1, 2, "56% O 2p, 20% O 2s"], [19.2, 63.8, 2, "40% O 2p, 26% C 2s"], [34.8, 78.9, 6, "58% O 2s"], [61.1, 102.6, 3, "99% Fe 3p", "DFT's"], [63.7, 103.6, 3, "99% Fe 3p", "DFT's"], [96.5, 55.7, 1, "96% Fe 3s", "DFT's"], [98.9, 56.1, 1, "96% Fe 3s", "DFT's"], [282.9, 435.4, 6, "99% C 1s", "DFT's"], [525.3, 793.7, 6, "100% O 1s", "DFT's"]], "BEB_cross_section_Å²": {"8 eV": 0.0809, "10 eV": 0.581, "12 eV": 1.14, "15 eV": 1.88, "20 eV": 4.12, "30 eV": 8.07, "50 eV": 11.9, "70 eV": 13.3, "100 eV": 13.7, "200 eV": 12.1, "500 eV": 7.81, "1000 eV": 4.95}, "its_peak": {"eV": 98, "Å²": 13.7}, "BEB_rate_coefficient_for_Maxwellian_electrons_m³_per_s": {"kT = 2 eV": 6.2e-16, "kT = 3 eV": 3.4e-15, "kT = 5 eV": 1.8e-14, "kT = 10 eV": 8.5e-14}, "agreement": "Its first level, at 7.19 eV, is 1% below ωB97M-V's vertical ionisation energy. Its peak is 23% above that on Hartree–Fock's levels, and its rate at kT = 3 eV is 84% above theirs."}, "in_ωB97M-V": {"dipole_moment_D": 1.19, "mean_polarisability_Å³": 12.6}, "atoms_in_ωB97X-D3(BJ)_Å": "Fe 0.000 0.000 0.000; C -0.012 -1.833 -0.327; O 0.014 -2.940 -0.585; C -0.355 1.585 0.909; O -0.539 2.588 1.414; C 0.914 0.615 -1.450; O 1.487 1.000 -2.361", "notes_on_the_results": {"doubts": ["CCSD(T) is unsure, since its triples move it by 0.67 eV for the vertical ionisation energy.", "In the reference determinant of CCSD(T), Fe(CO)3 is a mixture of spins (⟨S²⟩ is 2.20, against 2.00 for a pure triplet), which makes CCSD(T) and B2GP-PLYP-D3(BJ) less sure."]}, "run_times": ["ωB97X-D3(BJ) relaxations of a neutral species, with its vibrations, and its single points in four functionals and with spin–orbit coupling, and its ions at that structure, its Hartree–Fock orbitals and its dipole in small fields, in PySCF (7 atoms): 1,096 s on 8 vCPUs (AMD EPYC).", "ωB97X-D3(BJ) single points of a neutral and its cation, with the neutral's Hartree–Fock orbitals and G0W0 levels, in PySCF (7 atoms): 97 s on 4 vCPUs (AMD EPYC)."]}